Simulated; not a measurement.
{"formula": "Rh2VIn", "space_group": "I4/mmm", "property": "electric field gradients and quadrupole couplings", "method": {"name": "r²SCAN", "program": "dft", "known_error": "In our tests on 74 crystals, none a known magnet or with a U, 83 quadrupole couplings lay typically 10% from the measured ones, but small ones can be far off, and in four salts with nearly degenerate d orbitals Fe's Mössbauer splittings were mostly 1.6 to 3 times too large."}, "notes": ["The gradients are for atoms at rest. Vzz is the tensor's principal value of largest size. A coupling is the size of eQVzz/h, for the isotope's tabulated quadrupole moment Q (Stone, IAEA, INDC(NDS)-0833, 2021).", "Spin–orbit coupling is left out, which can move the gradients at and beside In. In our tests it moved some heavy elements' by next to nothing, and Bi's in Bi₂Se₃ by over half.", "The gradients are those of the magnetic state, whose order, uneven filling of the orbitals or slight distortion can give a site a gradient or an asymmetry that the structure's symmetry forbids. Where it makes a site's atoms differ, the largest is given. An NQR line leaves out the hyperfine field of that order, which would split it.", "The remaining notes are on the crystal's structure and ground state.", "A non-collinear magnetic order, of which none was calculated, may be lower.", "r²SCAN can give a metal moments that are too large, or that the real one lacks, and can choose the wrong order."], "caution": "Some of these results are doubtful; see the notes after them.", "structure": {"cell": {"a": 4.135, "c": 7.064}, "sites": [["Rh", "4d", 0, 0.5, 0.25], ["V", "2a", 0, 0, 0], ["In", "2b", 0, 0, 0.5]], "relaxed_in": "r²SCAN", "starting_structure": "a calculated one from the Alexandria database"}, "values": {"sites": {"Rh": {"Vzz_1e21_V_per_m2": 3.26, "asymmetry": 0.14}, "V": {"Vzz_1e21_V_per_m2": 5.43, "asymmetry": 0.01, "isotope": "51V", "quadrupole_coupling_size_MHz": 6.83, "highest_NQR_line_MHz": 1.46}, "In": {"Vzz_1e21_V_per_m2": 0.32, "asymmetry": 0.8, "Vzz_axis": "at right angles to c", "isotope": "115In", "quadrupole_coupling_size_MHz": 6.06, "highest_NQR_line_MHz": 0.956}}}, "ground_state": {"method": "r²SCAN", "program": "dft", "energy_above_hull_meV_per_atom": 54, "magnetic_order": "antiferromagnetic"}, "notes_on_the_results": {"notes": ["At In, a coarser mesh of k-points changes the gradient by 11%.", "By Löwdin's projections, In's p orbital along the axis of Vzz holds 0.81 electrons, and the two across it 0.83 each on average. These counts move charge from anions to cations, so they compare only between sites with like neighbours, and to about 0.03 electron. In our tests an imbalance of under 0.2 electron followed the gradient poorly.", "At Rh and V, a coarser mesh of k-points may change the gradient by up to a quarter, or by 0.04 × 10²¹ V/m² where it is small."]}, "run_times": {"this_property": ["r²SCAN single point with electric field gradients, 2 runs (16 atoms, spin-polarised): 79 s (360 k-points) and 2.9 min (792 k-points) on 16 vCPUs (Intel Xeon).", "r²SCAN single point (16 atoms, 864 k-points, spin-polarised): 1.7 min on 16 vCPUs (Intel Xeon).", "Together these used 95 vCPU-minutes."]}}